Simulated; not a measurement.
{"formula": "Sn5Se4", "space_group": "P2_1/c", "property": "surface energy and band edges", "of": {"face": "(1 0 0)", "termination": "Se, with Sn at 0.54 Å beneath it as cut"}, "method": {"name": "r²SCAN+rVV10 on a slab", "program": "dft"}, "notes": ["The cut breaks 5.6 Sn–Se (2.88 Å) bonds per nm², besides 5.6 Sn–Se (3.43 Å) contacts, for the two new faces together.", "The slab is bare and stoichiometric. A learned potential (PET-OMat) chose its cut and starting positions, from which r²SCAN+rVV10 relaxed it.", "The values leave out spin–orbit coupling."], "caution": "Some of these results are doubtful; see the notes after them.", "structure": {"cell": {"a": 7.654, "b": 5.778, "c": 12.435, "beta": 109.32}, "sites": [["Sn", "2a", 0, 0, 0], ["Sn", "4e", 0.1825, 0.173, 0.7028], ["Sn", "4e", 0.3553, 0.7354, 1.0292], ["Se", "4e", 0.0967, 0.1333, 0.372], ["Se", "4e", 0.4298, 0.6148, 0.343]], "relaxed_in": "r²SCAN+rVV10", "starting_structure": "a calculated one from the Open Quantum Materials Database", "slab": {"atoms": 36, "thickness_A": 14.4, "surface_cell": {"a": 5.78, "b": 12.44, "gamma": 90.0}}}, "values": {"surface_energy_J_per_m2": null, "ionisation_energy_eV": null, "electron_affinity_eV": null}, "ground_state": {"method": "r²SCAN+rVV10", "program": "dft", "energy_above_hull_meV_per_atom": 97, "magnetic_order": "none"}, "notes_on_the_results": {"notes": ["More than 3.5 Å below the face, neighbouring atoms move 0.5 Å against each other as the slab relaxes, so it may no longer be a piece of this crystal. So its figures are unreliable, and none is given as a value.", "The remaining notes are on the crystal's structure and ground state.", "The crystal's relaxation moved far from the starting structure.", "In r²SCAN+rVV10, a gap as narrow as this crystal's is often half the real one, or less."], "on_the_method": {"known_error": "None applies, since it gives no value."}}, "run_times": {"this_property": ["The learned potential PET-OMat, first guess at the structure, which DFT may not use (18 atoms): 8 s on 4 vCPUs (AMD EPYC).", "The learned potential PET-OMat, screening and relaxations of candidate slabs, 3 runs (at most 128 atoms): from 95 s (1 face) to 11 min (16 faces) on 16 vCPUs, summing to 15 min.", "r²SCAN+rVV10 relaxation in a fixed cell (36 atoms, 8 k-points, cell with vacuum, 11 steps): 3.1 min on 4 vCPUs (AMD EPYC 9R45).", "r²SCAN+rVV10 relaxation in a fixed cell, 6 runs (cell with vacuum): from 34 s (18 atoms, 12 k-points, 7 steps) to 3.1 min (54 atoms, 8 k-points, 8 steps) on 16 vCPUs, summing to 12 min.", "r²SCAN+rVV10 single point, 4 runs: from 23 s (18 atoms, 75 k-points) to 44 s (36 atoms, 15 k-points, cell with vacuum) on 4 vCPUs, summing to 2.1 min.", "r²SCAN+rVV10 single point, 9 runs: from 11 s (18 atoms, 60 k-points) to 2.6 min (54 atoms, 15 k-points, cell with vacuum) on 16 vCPUs, summing to 7.0 min.", "r²SCAN+rVV10 single point with band energies, 4 runs: from 10 s (18 atoms, 36 k-points, bands at 1 k-point) to 5.9 min (54 atoms, 15 k-points, bands at 22 k-points, cell with vacuum) on 16 vCPUs, summing to 8.2 min.", "HSE06 single point with band energies (18 atoms, 36 k-points, bands at 5 k-points): 62 s on 32 vCPUs (Intel Xeon).", "HSE06 single point with band energies, 2 runs (18 atoms, 36 k-points): 44 s (bands at 14 k-points) and 74 s (bands at 15 k-points) on 32 vCPUs.", "HSE06 single point, 2 runs (cell with vacuum): 55 s (18 atoms, 9 k-points) and 3.9 min (36 atoms, 6 k-points) on 16 vCPUs (Intel Xeon).", "Together these used 15 vCPU-hours.", "These runs were for 4 cuts of its faces together."]}}